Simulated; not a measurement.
{"step": "Si–H → bare Si + H in a nearby bond", "site": "a dangling bond on Si, backed by two Ge and one Si", "place": "0.6 Å into the Si₀.₇₅Ge₀.₂₅ from interface 4, the lower (001) face of Si₀.₇₅Ge₀.₂₅ under SiO₂", "stack": "HfO₂/SiO₂ on Si₀.₇₅Ge₀.₂₅(001)", "series": ["H that leaves one passivated site, to end in a nearby bond (at H116, a dangling bond on Si, backed by two Ge and one Si) in a stack of HfO₂/SiO₂ on Si₀.₇₅Ge₀.₂₅(001), by the charge", "the step X–H → bare X + H in a nearby bond (X is the site's own atom), at the dangling bonds in a stack of HfO₂/SiO₂ on Si₀.₇₅Ge₀.₂₅(001)"], "model": "The clean cell has 289 atoms and is 10.9 × 10.9 Å in the plane. It repeats 16 Å of Si₀.₇₅Ge₀.₂₅, 6 Å of amorphous SiO₂, 10 Å of amorphous HfO₂ and 6 Å of amorphous SiO₂, with no vacuum. The cell is a periodic stack of 16 Å of Si₀.₇₅Ge₀.₂₅(001), at Si's r²SCAN lattice in the plane, and 10 Å of amorphous HfO₂, of about 9.5 g/cm³, with 6 Å of amorphous SiO₂ between them on each side. The alloy is ordered, and its outermost plane on each face is all Si. The channel's two faces have 24 Si–O and 4 Si–H bonds, and 2 Si–Si between their own atoms. The film has just enough oxygen to close every shell. The learned potentials NEP89 and PET-MAD melted the film and cooled it over about 160 ps, with restraints that kept the faces' chosen bonds, the layers and a small dipole, and kept it from crystallising. It was chosen from several such quenches for a clean gap and a weak field in the channel, in r²SCAN, as HfO₂/SiO₂ on Si(001), whose elements were then changed. r²SCAN made and undid 12 defects in it, to let it settle, and relaxed its atoms and its period. A real interface has many local structures, and this is only one model.", "method": "Plane-wave PAW DFT in our DFT code, with waves that fade out about a cutoff of 510 eV and end at 561, the one k-point (¼, ¼, ¼) and 0.01 eV of Gaussian smearing. A model of springs sketched routes for this step, with its possible partners and the sides from which they meet. A learned potential followed those, and proposed 4 routes. The meta-GGA r²SCAN took a single point at each one's top, and relaxed the ends of each, with all atoms free in a fixed lattice. It ran a climbing-image nudged elastic band of five inner images on 3 of them, and the one with about the lowest top is given, with a preference for the named bonds and for low ends. The screened hybrid HSE06 then relaxed that route's ends and band again. The values in the double range-separated hybrid HISS are single points on HSE06's structures. The values in the GGA RPBE are single points on r²SCAN's structures. The periodic images of each stage's fitted dipole are removed by this study's own model of layered dielectrics. Every functional's start, top and end were solved with a search for lower electronic states. This is one step at one site of one model, and another mechanism can be lower. The energies have no vibrations, tunnelling or temperature.", "known_errors": "Against 10 measured activation energies of H₂'s reaction with dangling bonds and of the H's loss, with zero-point terms, HSE06 was 0.35 eV off on average (16% of their size). That missed our marks, but beat predicting no change between like cases. The others' mean misses were: HISS 0.36 eV (17%), r²SCAN 0.39 eV (18%). At the Si and Ge of a channel, its barriers counted from H₂ in the gas were on average 0.33 eV too low (21%), and its energies to free an H atom 0.48 eV too high (18%). Some of the measured barriers count from H₂ dissolved in the oxide, which could move that first error by 0.1 eV (6%) either way. Those are all in Si, SiGe, SiC or SiO₂, and no other material's, passivant's or step's energy was checked. In 162 cases drawn at random, a wider search from another seed found a top over 0.1 eV lower in r²SCAN for 11, by up to 1.05 eV (65% of its barrier). In 124 cases, VASP's r²SCAN barrier on the same structures differed by 0.01 eV on average (0.9%).", "conventions": "The reaction energy is the end's less the start's. Each is this route's own local minimum, with the reactants or the products side by side, and their lowest form can lie well under it. Atoms keep their numbers in the clean stack, but for added ones and the site's own H, which follow those, and z runs across the layers. Each near atom is given in one periodic image, so a bond may cross the cell's edge. An IAO charge is an atom's charge in our DFT code's intrinsic atomic orbitals.", "bonds_in_HSE06": {"broken": ["Si6–H290", "Si7–Ge16"], "formed": ["Si7–H290", "Ge16–H290"]}, "barrier_eV": {"HSE06": 2.56, "HISS": 2.85, "r²SCAN": 2.52, "RPBE": 2.29}, "reverse_barrier_eV": {"HSE06": 0.84, "HISS": 0.93, "r²SCAN": 0.83, "RPBE": 0.76}, "reaction_energy_eV": {"HSE06": 1.72, "HISS": 1.92, "r²SCAN": 1.69, "RPBE": 1.54}, "agreement_of_the_functionals": {"spread_of_the_barrier": "0.56 eV, or 22% of HSE06's barrier", "all_give_the_reaction_energy_one_sign": true}, "paths": {"HSE06": {"distance_along_it_angstrom": [0.0, 0.81, 1.76, 2.57, 3.19, 3.89, 4.42], "uncorrected_energy_eV": [0.0, 0.27, 1.55, 2.57, 2.09, 1.78, 1.72], "lengths_angstrom": {"Si6–H290": [1.47, 1.48, 1.51, 2.09, 2.61, 3.06, 3.28], "Si7–Ge16": [2.35, 2.36, 2.39, 2.61, 2.96, 3.11, 3.07], "Si7–H290": [4.04, 3.29, 2.57, 1.86, 1.54, 1.52, 1.53], "Ge16–H290": [3.2, 2.8, 1.97, 1.62, 1.68, 1.73, 1.76]}}, "r²SCAN": {"distance_along_it_angstrom": [0.0, 0.74, 1.41, 2.06, 2.7, 3.67, 4.48], "uncorrected_energy_eV": [0.0, 0.23, 0.93, 1.72, 2.52, 1.85, 1.69], "lengths_angstrom": {"Si6–H290": [1.47, 1.48, 1.48, 1.57, 2.11, 2.87, 3.27], "Si7–Ge16": [2.35, 2.36, 2.39, 2.4, 2.62, 3.08, 3.07], "Si7–H290": [4.04, 3.35, 2.81, 2.42, 1.85, 1.52, 1.53], "Ge16–H290": [3.21, 2.81, 2.32, 1.83, 1.62, 1.7, 1.75]}}}, "hydrogen's_vibrations_in_r²SCAN": {"moving_atoms_with_all_others_held": ["H290"], "harmonic_modes_per_cm": {"start": [584, 610, 2249], "top": ["828i", 624, 1724], "end": [687, 921, 1962]}, "zero_point_energy_to_add_eV": {"barrier": {"H": -0.068, "D": -0.048}, "reverse_barrier": {"H": -0.076, "D": -0.054}, "reaction_energy": {"H": 0.008, "D": 0.006}}}, "rates": {"about": "Estimates as (kT/h) exp(−barrier/kT), with any zero-point term above, and with no entropy or tunnelling. They are for atoms that already lie as at that end, so the supply of a reactant isn't in them. A barrier under 0.15 eV has none, nor has a path with no top between its ends, or an end that is held or that lies over a dip. The isotope ratio is from the harmonic partition functions of the modes above. An error of 0.1 eV is a factor of 18 at 125 °C, and of 6 at 400 °C.", "forward at 125 °C": {"log10_per_second": {"HSE06": -18.6, "HISS": -22.3, "r²SCAN": -18.1, "RPBE": -15.2}, "spread_in_decades": 7.1, "rate_over_that_with_D_for_every_moving_H": 2.0}, "forward at 400 °C": {"log10_per_second": {"HSE06": -5.5, "HISS": -7.7, "r²SCAN": -5.2, "RPBE": -3.5}, "spread_in_decades": 4.2, "rate_over_that_with_D_for_every_moving_H": 1.7}, "reverse at 125 °C": {"log10_per_second": {"HSE06": 3.2, "HISS": 2.1, "r²SCAN": 3.4, "RPBE": 4.3}, "spread_in_decades": 2.2, "rate_over_that_with_D_for_every_moving_H": 2.0}, "reverse at 400 °C": {"log10_per_second": {"HSE06": 7.4, "HISS": 6.8, "r²SCAN": 7.5, "RPBE": 8.0}, "spread_in_decades": 1.2, "rate_over_that_with_D_for_every_moving_H": 1.6}}, "electrons_in_HSE06": {"gap of Si₀.₇₅Ge₀.₂₅, eV": 0.91, "start": {"iao_charges": {"H290": -0.08, "Si6": 0.11, "Si7": 1.11, "Ge16": -0.2}}, "top": {"iao_charges": {"H290": 0.05, "Si6": -0.24, "Si7": 1.14, "Ge16": -0.03}, "localised orbitals over the valence edge of Si₀.₇₅Ge₀.₂₅": [{"eV": -0.41, "spin": "both", "filling": 1.0, "largest_shares": {"Si6": 0.37, "Si5": 0.07}}]}, "end": {"iao_charges": {"H290": -0.16, "Si6": -0.22, "Si7": 1.26, "Ge16": 0.12}, "localised orbitals over the valence edge of Si₀.₇₅Ge₀.₂₅": [{"eV": -0.48, "spin": "both", "filling": 1.0, "largest_shares": {"Si6": 0.34, "Si5": 0.07, "Ge16": 0.06}}]}}, "ends_in_HSE06": {"start": [{"atom": "H290", "bonds_angstrom": {"Si6": 1.473}}, {"atom": "Si6", "bonds_angstrom": {"H290": 1.473, "Ge16": 2.358, "Ge9": 2.362, "Si5": 2.405}, "bond_angles_degrees": [104.9, 105.7, 109.0, 109.1, 111.3, 116.2]}, {"atom": "Si7", "bonds_angstrom": {"O108": 1.62, "O117": 1.631, "Ge16": 2.35, "Ge15": 2.359}, "bond_angles_degrees": [101.1, 104.8, 107.2, 111.3, 111.7, 119.2]}, {"atom": "Ge16", "bonds_angstrom": {"Si7": 2.35, "Si6": 2.358, "Si21": 2.36, "Si24": 2.394}, "bond_angles_degrees": [95.4, 100.7, 113.0, 113.1, 115.8, 119.9]}], "end": [{"atom": "H290", "bonds_angstrom": {"Si7": 1.532, "Ge16": 1.756}, "bond_angles_degrees": [138.1]}, {"atom": "Si6", "bonds_angstrom": {"Ge16": 2.343, "Si5": 2.421, "Ge9": 2.426}, "bond_angles_degrees": [83.3, 97.7, 98.4]}, {"atom": "Si7", "bonds_angstrom": {"H290": 1.532, "O108": 1.599, "O117": 1.608, "Ge15": 2.333}, "bond_angles_degrees": [97.4, 101.6, 108.7, 109.0, 110.6, 127.2]}, {"atom": "Ge16", "bonds_angstrom": {"H290": 1.756, "Si6": 2.343, "Si21": 2.358, "Si24": 2.411}, "bond_angles_degrees": [83.8, 99.3, 105.2, 110.4, 115.4, 129.8]}]}, "near_atoms_in_HSE06_angstrom": {"start": {"H290": [1.41, -1.4, -1.13], "Ge16": [0.08, -0.01, 1.44], "Si7": [-1.01, 1.59, 0.1], "Si6": [0.92, -1.83, 0.2], "O117": [-1.41, 0.97, -1.35], "O108": [0.1, 2.74, -0.16], "O213": [0.35, -0.12, -3.04], "Si257": [-0.79, 1.04, -2.85], "Si21": [-1.31, -1.3, 2.83], "Si24": [1.59, 1.39, 2.66], "Si5": [-0.72, -3.6, 0.19], "Si13": [-2.54, -2.62, 1.31], "O177": [-0.01, 2.44, -3.07], "Si131": [0.7, -1.59, -3.58], "O161": [-0.48, -2.53, -3.05], "Ge9": [2.73, -2.64, 1.46], "Ge15": [-2.63, 2.79, 1.33], "Si8": [1.26, 3.87, -0.1], "O276": [2.23, -2.14, -3.24], "O115": [-1.17, -4.24, -1.25], "Si30": [0.13, -2.68, 4.12], "Si20": [-3.89, 1.41, 2.81], "Ge23": [-1.2, 4.22, 2.67], "Si22": [1.55, -4.11, 2.87], "O111": [3.48, -3.77, -1.42], "Si243": [3.56, -3.07, -2.88]}, "top, those over 0.1 Å from the start": {"H290": [0.0, 0.0, 0.0], "Ge16": [0.24, -0.19, 1.59], "Si6": [1.02, -1.83, -0.13], "O108": [0.18, 2.66, -0.11]}, "end, those over 0.1 Å from the start": {"H290": [-0.97, 0.58, 0.94], "Ge16": [0.37, -0.37, 1.57], "Si7": [-1.18, 1.78, 0.01], "Si6": [0.99, -1.79, -0.19], "O117": [-1.48, 1.05, -1.39], "O108": [0.19, 2.61, -0.07], "Ge9": [2.65, -2.56, 1.4], "Ge15": [-2.7, 2.93, 1.35]}}, "other_routes_in_r²SCAN": ["Its top lies 0.02 eV under the given one's.", "Its top lies 0.02 eV under the given one's."], "run_times": ["r²SCAN relaxation in our DFT code (289 atoms): 197 s on 16 vCPUs (AMD EPYC).", "r²SCAN single point with a search for lower states in our DFT code, 4 runs (289 atoms): 242 to 959 s each on 32 vCPUs (AMD EPYC, Intel Xeon).", "sketches of the reaction's routes from a model of springs: 3 s on 2 vCPUs (AMD EPYC).", "searches for saddles and their ends with a learned potential, and not DFT (289 atoms): 44 s on one shared H100.", "r²SCAN single point in our DFT code, 4 runs (289 atoms): 205 to 436 s each on 16 vCPUs (Intel Xeon).", "r²SCAN relaxation of a reaction's end in our DFT code, 8 runs (289 atoms): 130 to 449 s each on 16 vCPUs (AMD EPYC, AMD EPYC 9755, AMD EPYC 9R45, Intel Xeon).", "r²SCAN elastic band in our DFT code, 3 runs (289 atoms): 893 to 1,160 s each on 32 vCPUs (Intel Xeon).", "HSE06 relaxation in our DFT code (289 atoms): 642 s on 32 vCPUs (AMD EPYC).", "HSE06 single point with a search for lower states in our DFT code (289 atoms): 87 s on one H200.", "HSE06 relaxation of a reaction's end in our DFT code, 2 runs (289 atoms): 401 to 793 s each on 32 vCPUs (Intel Xeon).", "HSE06 elastic band in our DFT code (289 atoms): 8,050 s on 60 vCPUs (Intel Xeon).", "HSE06 single point with a search for lower states in our DFT code, 3 runs (289 atoms): 4,502 to 5,315 s each on 60 vCPUs (Intel Xeon).", "HISS single point with a search for lower states in our DFT code, 3 runs (289 atoms): 1,415 to 9,418 s each on 60 vCPUs (AMD EPYC, Intel Xeon).", "HISS single point with a search for lower states in our DFT code (289 atoms): 105 s on one H100.", "RPBE single point with a search for lower states in our DFT code, 4 runs (289 atoms): 91 to 215 s each on 32 vCPUs (AMD EPYC, AMD EPYC 9755, Intel Xeon).", "r²SCAN displacements of hydrogen in our DFT code, 3 runs (289 atoms): 299 to 713 s each on 16 vCPUs (AMD EPYC, Intel Xeon)."]}